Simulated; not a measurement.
{"formula": "Ho2S3", "space_group": "Pnma", "property": "Bader charges", "method": {"name": "r²SCAN, with Bader's analysis of the density", "program": "our DFT code", "known_error": "In our tests on ten compounds of lanthanides with 4f in the core, our DFT code's charge on the lanthanide was 0.03 to 0.08 e higher than VASP's, and no other element's differed by more."}, "notes": ["A Bader charge is not an oxidation state: in a salt it's usually smaller, and in an alloy it also counts how the atoms share the space.", "Our own script averages the atoms' charges, and gives any maximum of the density on a bond between two like atoms of a non-metal or metalloid to those atoms.", "The remaining notes are on the crystal's structure and ground state.", "A real form can lie above another if it is made at high pressure or temperature. DFT can also misrank two forms, as r²SCAN puts rutile above anatase, and hcp Co above bcc.", "Ho is calculated as trivalent, with its 4f electrons held in the core, so their moment and levels are left out. Its PAW file is pslibrary's, regenerated with an added f projector that was set by agreement with VASP."], "caution": "The crystal's structure or ground state is in some doubt; see the notes after the results.", "structure": {"cell": {"a": 10.563, "b": 3.839, "c": 10.436}, "sites": [["Ho", "4c", 0.0103, 0.25, 0.1867], ["Ho", "4c", 0.1918, 0.25, 0.5039], ["S", "4c", 0.119, 0.25, 0.9443], ["S", "4c", 0.273, 0.25, 0.1949], ["S", "4c", 0.4539, 0.25, 0.873]], "relaxed_in": "r²SCAN", "starting_structure": "a calculated one from the Materials Project"}, "values": {"mean_charges_e": {"Ho": 1.96, "S": -1.3}, "mean_basin_volumes_Å3": {"Ho": 14.9, "S": 25.3}}, "ground_state": {"method": "r²SCAN", "program": "our DFT code", "energy_above_hull_meV_per_atom": 14, "magnetic_order_without_4f_moments": "none"}, "notes_on_the_results": {"notes": ["The remaining notes are on the crystal's structure and ground state.", "The crystal lies 14 meV per atom above another structure of this formula, one built by analogy with a form of Tm₂S₃, in space group Ia-3.", "At its size, the gap in r²SCAN is typically 20 to 40% too narrow, by our tests, and can be under half the real one."]}, "run_times": {"this_property": ["Our DFT code, r²SCAN single point with Bader charges (20 atoms, 90 k-points): 26 s on 4 vCPUs (AMD EPYC)."]}}